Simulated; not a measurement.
{"formula": "AgHfF5", "space_group": "Immm", "property": "Seebeck coefficient against doping and temperature", "of": {"carriers": "electrons"}, "method": {"name": "Boltzmann equation at a constant relaxation time, on HSE06's bands with spin–orbit coupling, as our own script fitted them to its levels and r²SCAN's", "program": "The DFT code and BoltzTraP2 26.3.1", "known_error": "In our only tests with gaps over 1 eV in r²SCAN, on three oxides and TiCoSb, whose gaps reach 2.2 eV, it fell short of all 14 measured coefficients, typically by a third."}, "notes": ["BoltzTraP2 interpolated the bands from 191 k-points that symmetry leaves distinct, and misses further points near the edges by about 1 meV.", "Each mass is that of one parabolic band with as many electrons and the same conductivity or Seebeck coefficient.", "The values without an axis are for grains of all orientations side by side.", "While one sign of carrier conducts, the coefficient depends on how the relaxation time changes with energy, and not on its length. The second set of values has scattering in proportion to the density of states, which in doped crystals missed measurements by more, nearly always falling short, and sometimes had the wrong sign.", "The highest power factor is sought among the dopings of 10¹⁷ to 10²¹ per cm³ that give the coefficient the carriers' own sign, and leave the Fermi level within 0.5 eV of the gap.", "Doping only moves the Fermi level in the static crystal's bands, which is crude at 10²¹ per cm³. Phonon drag and polarons are left out, and whether the crystal can be so doped or so heated isn't calculated.", "The remaining notes are on the crystal's structure and ground state.", "r²SCAN puts Cu's and Ag's filled d levels too high, so such a compound's gap is typically 1 to 2 eV too narrow, and can close."], "caution": "Some of these results are doubtful; see the notes after them.", "structure": {"cell": {"a": 4.124, "b": 6.981, "c": 8.601}, "sites": [["Ag", "2a", 0, 0, 0], ["Hf", "2c", 0.5, 0.5, 0], ["F", "2d", 0.5, 0, 0.5], ["F", "4h", 0, 0.284, 0.5], ["F", "4i", 0, 0, 0.2711]], "relaxed_in": "r²SCAN", "starting_structure": "a calculated one from the Alexandria database"}, "values": {"net_doping_per_cm3": [1e+18, 1e+19, 1e+20, 1e+21], "seebeck_coefficient_microvolt_per_K": {"300 K": [-435, -242, -85, null], "600 K": [-525, -329, -148, null], "900 K": [-578, -381, -193, null]}, "seebeck_coefficient_with_scattering_by_density_of_states_microvolt_per_K": {"300 K": [-385, -197, -58, null], "600 K": [-477, -282, -110, null], "900 K": [-529, -332, -149, null]}, "seebeck_coefficient_by_axis_microvolt_per_K": {"a": {"300 K": [-436, -243, -86, null], "600 K": [-527, -330, -149, null], "900 K": [-580, -383, -195, null]}, "b": {"300 K": [-435, -242, -85, null], "600 K": [-526, -329, -148, null], "900 K": [-579, -382, -193, null]}, "c": {"300 K": [-434, -242, -85, null], "600 K": [-524, -328, -146, null], "900 K": [-576, -379, -190, null]}}, "conductivity_over_relaxation_time_1e18_per_ohm_m_s": {"300 K": [0.044, 0.44, 4.3, null], "600 K": [0.043, 0.43, 4.2, null], "900 K": [0.042, 0.42, 4.1, null]}, "conductivity_over_relaxation_time_by_axis_1e18_per_ohm_m_s": {"a": {"300 K": [0.044, 0.43, 4.3, null], "600 K": [0.043, 0.43, 4.2, null], "900 K": [0.042, 0.42, 4.2, null]}, "b": {"300 K": [0.042, 0.41, 4.0, null], "600 K": [0.041, 0.41, 4.0, null], "900 K": [0.04, 0.4, 3.9, null]}, "c": {"300 K": [0.046, 0.46, 4.4, null], "600 K": [0.045, 0.44, 4.3, null], "900 K": [0.043, 0.43, 4.2, null]}}, "fermi_level_above_the_conduction_band_bottom_eV": {"300 K": [-0.06, 0.0, 0.12, null], "600 K": [-0.19, -0.06, 0.1, null], "900 K": [-0.33, -0.15, 0.07, null]}, "conductivity_mass_in_electron_masses": {"300 K": [0.64, 0.65, 0.66, null], "600 K": [0.66, 0.66, 0.67, null], "900 K": [0.68, 0.68, 0.69, null]}, "seebeck_mass_in_electron_masses": {"300 K": [0.63, 0.64, 0.64, null], "600 K": [0.64, 0.64, 0.65, null], "900 K": [0.64, 0.64, 0.65, null]}, "highest_power_factor_over_relaxation_time_1e10_W_per_m_K2_s": {"300 K": 3.3, "600 K": 9.2, "900 K": 16}, "doping_at_that_power_factor_per_cm3": {"300 K": 5e+19, "600 K": 1e+20, "900 K": 2e+20}, "seebeck_coefficient_at_that_power_factor_microvolt_per_K": {"300 K": -129, "600 K": -135, "900 K": -136}, "gap_of_these_bands_eV": 4.77}, "ground_state": {"method": "r²SCAN", "program": "dft", "energy_above_hull_meV_per_atom": 86, "magnetic_order": "none"}, "notes_on_the_results": {"notes": ["The bands are r²SCAN's, corrected by a fit to HSE06's own levels at 48 k-points. Near the edges the fit misses a point that is left out of it by about 1 meV, on average.", "The bands have a gap of 4.77 eV, against a gap of 3.25 eV in r²SCAN with spin–orbit coupling.", "Within 0.3 eV of their bottom, the conduction bands have minima at Γ (one valley).", "A null Seebeck coefficient at one doping is where the Fermi level would lie over 0.5 eV beyond the gap, which wasn't calculated."]}, "run_times": {"this_property": ["r²SCAN+SOC single point with band energies, 2 runs (7 atoms, 80 k-points): 10 s (bands at 71 k-points) and 17 s (bands at 156 k-points) on 16 vCPUs (AMD EPYC).", "r²SCAN+SOC single point with band energies, 2 runs (7 atoms, 80 k-points): 12 s (bands at 4 k-points) and 14 s (bands at 12 k-points) on 4 vCPUs (AMD EPYC).", "Gaussian-process model of a hybrid's correction to the bands, 3 runs: 1 s each on 4 vCPUs (Intel Xeon), summing to 3 s.", "HSE06+SOC single point with band energies, 2 runs (7 atoms, 45 k-points, light settings): 40 s (bands at 16 k-points) and 41 s (bands at 20 k-points) on 16 vCPUs (AMD EPYC).", "BoltzTraP2, band interpolation and Boltzmann transport (7 atoms, 6 bands, 191 irreducible k-points): 6 s on 4 vCPUs (Intel Xeon).", "BoltzTraP2, band interpolation and search for valleys (7 atoms, 6 bands, 191 irreducible k-points): 3 s on 4 vCPUs (Intel Xeon).", "Together these used 31 vCPU-minutes."]}}